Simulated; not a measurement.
{"formula": "PbCrO4", "space_group": "P2_1/c", "property": "electronic permittivity and Born charges", "method": {"name": "HSE06 perturbation theory, with the ions held, on the structure from r²SCAN", "program": "dft", "known_error": "In our tests of HSE06 on 19 crystals without moments, the electronic permittivity was typically 2% from the measured one, and at worst 35% too low."}, "notes": ["The indices and the reflectance, at normal incidence, hold well below the gap and above the vibrations, and the polarisability is by Clausius and Mossotti's relation. A single permittivity is a mean over directions, and the single index and the reflectance follow from the mean electronic permittivity. The principal indices are listed lowest first, and the birefringence is their spread.", "Tensors have x along a and y in the plane of a and b, and a Born tensor is that of the atom at its site's listed position, with a row for each direction of the field. An element's sites are numbered in the structure's order.", "The structure's stability wasn't tested in HSE06.", "The values leave out spin–orbit coupling.", "The remaining notes are on the crystal's structure and ground state.", "The gap in r²SCAN is typically 20 to 30% too narrow, by our tests."], "caution": "Some of these results are doubtful; see the notes after them.", "structure": {"cell": {"a": 6.804, "b": 7.437, "c": 8.741, "beta": 127.17}, "sites": [["Pb", "4e", 0.1803, 0.1406, 0.2825], ["Cr", "4e", 0.3206, 0.6649, 0.2013], ["O", "4e", 0.1436, 0.6556, 0.6268], ["O", "4e", 0.1937, 0.509, 0.2486], ["O", "4e", 0.3472, 0.5995, 0.0333], ["O", "4e", 0.3983, 0.2114, 0.1125]], "relaxed_in": "r²SCAN", "starting_structure": "a measured one from the Crystallography Open Database"}, "values": {"electronic_permittivity": 4.55, "refractive_index": 2.13, "principal_refractive_indices": [2.042, 2.098, 2.255], "birefringence": 0.213, "reflectance_below_the_gap": 0.131, "electronic_polarisability_Å3_per_formula_unit": 11.4, "electronic_permittivity_tensor": [[5.07, 0, -0.09], [0, 4.4, 0], [-0.09, 0, 4.18]], "born_charges_e": [{"site": "Pb", "mean": 3.81, "tensor": [[4.0, 0.73, -0.02], [-0.04, 3.8, 0.02], [-0.19, -0.12, 3.63]]}, {"site": "Cr", "mean": 3.55, "tensor": [[4.03, 0.18, -0.36], [-0.23, 3.52, 0.02], [-0.04, -0.09, 3.1]]}, {"site": "O1", "mean": -1.88, "tensor": [[-1.25, -1.33, -0.38], [-1.21, -3.03, -0.44], [-0.29, -0.27, -1.37]]}, {"site": "O2", "mean": -1.86, "tensor": [[-2.73, -1.36, 0.37], [-1.13, -2.28, 0.33], [0.23, 0.5, -0.56]]}, {"site": "O3", "mean": -1.97, "tensor": [[-2.41, 0.85, 1.5], [0.62, -1.26, -1.06], [1.05, -0.89, -2.22]]}, {"site": "O4", "mean": -1.65, "tensor": [[-1.63, 0.32, -1.1], [0.24, -0.75, 0.78], [-0.77, 0.71, -2.58]]}]}, "measured": ["The measured refractive index is 2.37, for light polarised along b, for lithium light (quoted by Fleischer et al., U.S. Geological Survey Bulletin 1627, 1984). In this crystal's measurements, a, b and c should be those of about 6.80, 7.44 and 8.73 Å. They haven't been renamed to suit the calculated cell, which may name its axes otherwise, as may the papers.", "An index that is measured with visible or near-infrared light lies above its long-wavelength limit, and the more so the nearer the light is to the gap.", "Measured: refractive index 2.36 (crocoite, at 589 nm, single value).", "Measured: refractive index 2.36 (crocoite, at 589 nm).", "Measured: size of the birefringence 0.37 (chrome yellow pigment).", "Measured: size of the birefringence 0.37 (crocoite, single crystal)."], "ground_state": {"method": "r²SCAN", "program": "dft", "energy_above_hull_meV_per_atom": 0, "magnetic_order": "none"}, "notes_on_the_results": {"notes": ["Those differ slightly, which adds to the error of any difference between the runs, and can by itself fail a check.", "The field's k-mesh was a little too coarse. So HSE06's response is corrected by two thirds of the change that r²SCAN shows from that mesh to a converged one, since HSE06's electronic permittivity changed by about that share in our tests. Uncorrected, the mean electronic permittivity is 4.50."]}, "run_times": {"this_property": ["HSE06 single point (24 atoms, 12 k-points): 18 s on 16 vCPUs (Intel Xeon).", "HSE06 DFPT permittivity and Born charges with their ground state (24 atoms, 12 k-points): 24 min on 16 vCPUs (Intel Xeon).", "r²SCAN DFPT permittivity and Born charges with their ground state (24 atoms, 12 k-points): 45 s on 16 vCPUs (AMD EPYC).", "r²SCAN DFPT permittivity and Born charges with their ground state (24 atoms, 40 k-points, further k-points of its own for the field's response): 45 s on 16 vCPUs (Intel Xeon).", "Together these used 6.8 vCPU-hours."]}}